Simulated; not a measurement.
{"formula": "MoRhPt2", "space_group": "Pmm2", "property": "Bader charges", "method": {"name": "r²SCAN, with Bader's analysis of the density", "program": "our DFT code", "known_error": "In our tests on over 100 crystals, our DFT code's and VASP's mean charges of an element differed by 0.01 e in the median, and by about 0.3 e at most, in perchlorates, where our DFT code's match a calculation with all the electrons."}, "notes": ["Sites are numbered by element in the order of the structure's list, and are given only where an element's atoms differ by 0.05 e or more.", "A Bader charge is not an oxidation state: in a salt it's usually smaller, and in an alloy it also counts how the atoms share the space.", "Our own script averages the atoms' charges, and gives any maximum of the density on a bond between two like atoms of a non-metal or metalloid to those atoms.", "Electrons between the atoms, as in an electride, count as an atom's unless the density has a maximum there.", "The values leave out spin–orbit coupling."], "values": {"mean_charges_e": {"Mo": 1.02, "Rh": -0.19, "Pt": -0.41}, "charges_of_unlike_sites_e": {"Pt1": -0.35, "Pt2": -0.47}, "mean_basin_volumes_Å3": {"Mo": 12.6, "Rh": 14.3, "Pt": 16.2}}, "structure": {"cell": {"a": 2.737, "b": 3.914, "c": 5.538}, "sites": [["Mo", "1a", 0, 0, 0], ["Rh", "1d", 0.5, 0.5, 0.2318], ["Pt", "1a", 0, 0, 0.4864], ["Pt", "1d", 0.5, 0.5, 0.7479]], "relaxed_in": "r²SCAN", "starting_structure": "a calculated one from the Alexandria database"}, "ground_state": {"method": "r²SCAN", "program": "our DFT code", "energy_above_hull_meV_per_atom": 59, "magnetic_order": "none"}, "run_times": {"this_property": ["Our DFT code, r²SCAN single point with Bader charges (4 atoms, 3,564 k-points): 64 s on 4 vCPUs (Intel Xeon)."]}}